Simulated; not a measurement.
{"formula": "Sr4AsNTe", "space_group": "Cmcm", "property": "electronic permittivity and Born charges", "method": {"name": "HSE06 perturbation theory, with the ions held, on the structure from r²SCAN+rVV10", "program": "dft", "known_error": "In our tests of HSE06 on 19 crystals without moments, the electronic permittivity was typically 2% from the measured one, and at worst 35% too low."}, "notes": ["The indices and the reflectance, at normal incidence, hold well below the gap and above the vibrations, and the polarisability is by Clausius and Mossotti's relation. A single permittivity is a mean over directions, and the single index and the reflectance follow from the mean electronic permittivity. The principal indices are listed lowest first, and the birefringence is their spread.", "Tensors have x along a and y in the plane of a and b, and a Born tensor is that of the atom at its site's listed position, with a row for each direction of the field. An element's sites are numbered in the structure's order.", "The structure's stability wasn't tested in HSE06.", "The values leave out spin–orbit coupling.", "The remaining notes are on the crystal's structure and ground state.", "Without spin–orbit coupling, a narrow gap in r²SCAN+rVV10 of a compound of Sb, Te, Hg or Tl can be too wide as well as too narrow."], "caution": "Some of these results are doubtful; see the notes after them.", "structure": {"cell": {"a": 7.087, "b": 16.415, "c": 7.089}, "sites": [["Sr", "4c", 0, 0.0802, 0.25], ["Sr", "4c", 0, 0.4059, 0.25], ["Sr", "8d", 0.25, 0.25, 0], ["As", "4c", 0, 0.8861, 0.25], ["N", "4c", 0, 0.2529, 0.25], ["Te", "4c", 0, 0.6067, 0.25]], "relaxed_in": "r²SCAN+rVV10", "starting_structure": "a calculated one from the Alexandria database"}, "values": {"electronic_permittivity": 6.54, "refractive_index": 2.56, "principal_refractive_indices": [2.509, 2.581, 2.583], "birefringence": 0.074, "reflectance_below_the_gap": 0.192, "electronic_polarisability_Å3_per_formula_unit": 31.9, "electronic_permittivity_tensor": [[6.67, 0, 0], [0, 6.3, 0], [0, 0, 6.66]], "born_charges_e": [{"site": "Sr1", "mean": 2.41, "tensor": [[2.11, 0, 0], [0, 2.63, 0], [0, 0, 2.49]]}, {"site": "Sr2", "mean": 2.46, "tensor": [[2.58, 0, 0], [0, 2.58, 0], [0, 0, 2.22]]}, {"site": "Sr3", "mean": 2.33, "tensor": [[2.56, 0.13, 0.06], [0.1, 1.88, 0.15], [0.06, 0.16, 2.56]]}, {"site": "As", "mean": -3.1, "tensor": [[-3.11, 0, 0], [0, -3.03, 0], [0, 0, -3.16]]}, {"site": "N", "mean": -4.02, "tensor": [[-4.17, 0, 0], [0, -3.69, 0], [0, 0, -4.19]]}, {"site": "Te", "mean": -2.42, "tensor": [[-2.53, 0, 0], [0, -2.26, 0], [0, 0, -2.48]]}]}, "ground_state": {"method": "r²SCAN+rVV10", "program": "dft", "energy_above_hull_meV_per_atom": 13, "magnetic_order": "none"}, "notes_on_the_results": {"notes": ["The DFT code puts the error of ε∞ from its k-points at 0.2, or 3.1% of its mean, which is within the 5% that we allow.", "Where the gap without exact exchange is narrow or closed, as it is here, HSE06's electronic permittivity can be far off."]}, "run_times": {"this_property": ["HSE06 single point (14 atoms, 3×3×3 k-mesh): 28 s on 16 vCPUs (Intel Xeon).", "HSE06 DFPT permittivity and Born charges with their ground state (14 atoms, 3×3×3 k-mesh, 6×6×6 k-mesh for the field's response in a reduced basis, 2×2×2 k-mesh for the exact exchange in that response): 50 min on 32 vCPUs (Intel Xeon).", "Together these used 27 vCPU-hours."]}}